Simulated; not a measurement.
{"formula": "Ba2In2O5", "space_group": "Ima2", "property": "phonon spectrum", "method": {"name": "harmonic phonons by finite displacements in r²SCAN", "program": "The DFT code for the forces and phonopy 4.13 for the interpolation, with our own scripts for the force constants and sums", "known_error": "In our tests of r²SCAN on insulators without moments, the highest optical frequency at Γ, without any longitudinal shift, was typically 1.3% from the measured one (91 crystals) and the entropy at 298 K 1.2% (62), with nine in ten within about 6 and 4%, but one soft polar mode was 30% too low."}, "notes": ["The force constants are from frozen waves at 5 distinct wavevectors, on a superlattice that is at least 11 Å across.", "The LO–TO splitting is from Born charges and ε∞ found by perturbation theory with r²SCAN.", "The sums over the modes are given whether or not the crystal survives to each temperature, and leave out anharmonicity and thermal expansion.", "An instability between the calculated wavevectors could be missed, as could a weak one to a uniform strain.", "The Debye temperature is that of a Debye spectrum with the same mean frequency, and can lie far from the usual one, which rests on the sound waves.", "The dispersion's lines are in the reciprocal axes of the conventional cell, and run from Γ up to the wave that doubles the primitive cell. A point with * is interpolated, which is least sure for the lowest branches, and can make a real mode imaginary. At ζ = 0 the longitudinal modes have their shift for that direction.", "Wavevectors q are in the reciprocal axes of the conventional cell. After ≡ comes the shortest equivalent one.", "The remaining notes are on the crystal's structure and ground state.", "The gap of an oxide of Zn, Cd, In or tetravalent Sn in r²SCAN is often half the real one."], "caution": "The crystal's structure or ground state is in some doubt; see the notes after the results.", "structure": {"cell": {"a": 16.709, "b": 6.135, "c": 5.983}, "sites": [["Ba", "8c", 0.1089, 0.0153, 0], ["In", "4a", 0, 0, 0.4952], ["In", "4b", 0.25, 0.5633, 0.0263], ["O", "4b", 0.25, 0.6332, 0.3687], ["O", "8c", 0.0081, 0.7459, 0.2488], ["O", "8c", 0.1371, 0.0537, 0.4742]], "relaxed_in": "r²SCAN", "starting_structure": "a calculated one from the Materials Project"}, "values": {"has_imaginary_modes": false, "highest_frequency_cm-1": 643, "optical_frequencies_at_gamma_cm-1": [80, 82, 88, 88, 92, 94, 96, 104, 112, 117, 124, 130, 131, 134, 137, 140, 147, 159, 164, 172, 178, 178, 190, 208, 219, 223, 230, 238, 243, 248, 250, 254, 264, 273, 274, 286, 305, 323, 352, 361, 382, 391, 509, 516, 529, 544, 544, 559, 590, 626, 643], "frequencies_at_zone_boundary_cm-1": {"q = (0, 0, 1) ≡ (1, 0, 0)": [40, 43, 63, 64, 80, 88, 89, 90, 97, 99, 101, 107, 114, 116, 121, 130, 130, 139, 151, 155, 156, 167, 169, 176, 184, 186, 208, 219, 226, 232, 234, 244, 250, 258, 262, 270, 276, 279, 315, 321, 343, 352, 375, 397, 398, 489, 529, 537, 543, 554, 590, 621, 622, 640], "q = (1/2, 1/2, 0)": [46, 54, 60, 67, 69, 78, 86, 87, 89, 93, 102, 103, 109, 118, 128, 136, 140, 143, 151, 156, 159, 170, 172, 185, 189, 193, 210, 212, 217, 223, 234, 235, 244, 256, 256, 268, 286, 299, 321, 323, 341, 378, 381, 406, 464, 465, 509, 537, 541, 544, 579, 630, 631, 633], "q = (1/2, 0, 1/2)": [55, 55, 69, 69, 78, 78, 88, 88, 92, 92, 106, 106, 110, 110, 130, 130, 145, 145, 161, 161, 173, 173, 177, 177, 191, 191, 215, 215, 226, 226, 237, 237, 253, 253, 270, 270, 287, 287, 322, 322, 359, 359, 386, 386, 475, 475, 508, 508, 540, 540, 617, 617, 629, 629], "q = (0, 1/2, 1/2)": [55, 58, 72, 73, 78, 80, 84, 85, 88, 88, 96, 100, 103, 114, 129, 134, 137, 140, 148, 150, 160, 164, 177, 192, 201, 212, 213, 220, 220, 225, 230, 239, 267, 273, 274, 277, 282, 298, 319, 327, 356, 374, 384, 394, 491, 501, 518, 535, 538, 555, 589, 612, 619, 622]}, "dispersion_cm-1": {"(ζ, 0, 0)": {"ζ = 0": [0, 0, 0, 80, 82, 88, 88, 92, 94, 96, 104, 112, 117, 124, 130, 131, 134, 137, 140, 147, 164, 165, 174, 177, 181, 190, 209, 219, 223, 230, 238, 243, 248, 250, 260, 264, 274, 286, 305, 323, 352, 361, 374, 391, 398, 509, 516, 529, 543, 544, 590, 621, 626, 643], "ζ = 1/2*": [26, 26, 49, 73, 75, 84, 89, 92, 95, 97, 107, 109, 120, 123, 126, 127, 132, 139, 146, 151, 152, 170, 174, 175, 182, 188, 208, 218, 227, 227, 237, 243, 250, 252, 263, 267, 272, 284, 309, 322, 352, 352, 374, 395, 398, 496, 529, 532, 543, 547, 590, 621, 624, 641], "ζ = 1": [40, 43, 63, 64, 80, 88, 89, 90, 97, 99, 101, 107, 114, 116, 121, 130, 130, 139, 151, 155, 156, 167, 169, 176, 184, 186, 208, 219, 226, 232, 234, 244, 250, 258, 262, 270, 276, 279, 315, 321, 343, 352, 375, 397, 398, 489, 529, 537, 543, 554, 590, 621, 622, 640]}, "(0, ζ, 0)": {"ζ = 0": [0, 0, 0, 80, 82, 88, 88, 92, 95, 96, 104, 112, 117, 124, 130, 131, 134, 137, 140, 156, 159, 164, 172, 177, 178, 190, 209, 219, 223, 230, 238, 248, 250, 254, 259, 273, 273, 286, 305, 323, 336, 352, 382, 390, 391, 516, 528, 529, 543, 559, 590, 594, 630, 643], "ζ = 1/2*": [49, 50, 58, 73, 74, 74, 78, 89, 90, 91, 104, 106, 109, 120, 122, 139, 143, 148, 150, 152, 161, 167, 169, 185, 190, 196, 208, 211, 218, 223, 234, 235, 244, 255, 257, 269, 282, 303, 315, 325, 348, 363, 394, 402, 465, 465, 512, 524, 544, 555, 576, 627, 633, 634], "ζ = 1": [40, 43, 63, 64, 80, 88, 89, 90, 97, 99, 101, 107, 114, 116, 121, 130, 130, 139, 151, 155, 156, 167, 169, 176, 184, 186, 208, 219, 226, 232, 234, 244, 250, 258, 262, 270, 276, 279, 315, 321, 343, 352, 375, 397, 398, 489, 529, 537, 543, 554, 590, 621, 622, 640]}, "(0, 0, ζ)": {"ζ = 0": [0, 0, 0, 82, 82, 88, 88, 92, 94, 99, 104, 112, 117, 124, 130, 131, 137, 140, 147, 148, 159, 165, 172, 177, 178, 208, 209, 219, 223, 231, 238, 243, 248, 254, 264, 273, 274, 284, 305, 305, 352, 361, 369, 382, 391, 509, 516, 538, 544, 559, 590, 605, 626, 643], "ζ = 1/2*": [54, 55, 66, 77, 78, 79, 84, 86, 88, 99, 105, 106, 108, 116, 117, 142, 147, 149, 151, 160, 171, 176, 178, 179, 191, 193, 205, 220, 220, 236, 237, 239, 247, 261, 263, 272, 276, 301, 312, 329, 352, 365, 383, 389, 475, 475, 503, 519, 522, 553, 613, 619, 627, 633], "ζ = 1": [40, 43, 63, 64, 80, 88, 89, 90, 97, 99, 101, 107, 114, 116, 121, 130, 130, 139, 151, 155, 156, 167, 169, 176, 184, 186, 208, 219, 226, 232, 234, 244, 250, 258, 262, 270, 276, 279, 315, 321, 343, 352, 375, 397, 398, 489, 529, 537, 543, 554, 590, 621, 622, 640]}}, "density_of_states": {"bin_width_cm-1": 40, "percent_of_modes": [1, 9, 16, 12, 9, 10, 10, 5, 4, 5, 1, 1, 4, 6, 1, 6, 0]}, "mean_frequency_cm-1": 255, "mean_frequency_by_element_cm-1": {"Ba": 107, "In": 168, "O": 348}, "debye_temperature_of_the_mean_frequency_K": 488, "widest_gap_cm-1": 17, "branch_groups": [{"branches": 50, "range_cm-1": [0, 559], "kinetic_energy_percent": {"O": 52, "Ba": 24, "In": 24}}, {"branches": 4, "range_cm-1": [576, 643], "kinetic_energy_percent": {"O": 96}}], "zero_point_energy_meV_per_atom": 47.4, "vibrational_free_energy_meV_per_atom": {"50 K": 47, "100 K": 44, "200 K": 29, "298 K": 5, "600 K": -109, "1000 K": -317}, "vibrational_entropy_J_per_K_mol_atoms": {"50 K": 2.8, "100 K": 8.8, "200 K": 19.5, "298 K": 27.5, "600 K": 43.5, "1000 K": 55.9}, "isochoric_heat_capacity_J_per_K_mol_atoms": {"50 K": 5.6, "100 K": 12.0, "200 K": 18.6, "298 K": 21.4, "600 K": 23.9, "1000 K": 24.6}, "isochoric_specific_heat_at_298_K_J_per_g_K": 0.329, "mean_on_site_force_constant_N_per_m": {"Ba": 111, "In": 268, "O": 138}, "rms_displacement_along_one_axis_at_298_K_Å": {"Ba": 0.088, "In": 0.078, "O": 0.102}, "rms_displacement_along_one_axis_at_0_K_Å": {"Ba": 0.037, "In": 0.035, "O": 0.063}, "rms_displacement_by_axis_at_298_K_Å": {"Ba": {"a": 0.081, "b": 0.091, "c": 0.093}, "In": {"a": 0.083, "b": 0.076, "c": 0.075}, "O": {"a": 0.097, "b": 0.101, "c": 0.108}}}, "ground_state": {"method": "r²SCAN", "program": "dft", "energy_above_hull_meV_per_atom": 1, "magnetic_order": "none"}, "notes_on_the_results": {"notes": ["The optical frequencies at Γ are without the shift of the longitudinal modes, which takes none above the highest.", "The zone's boundary is listed only where a wave doubles the cell. The softest mode there has 66% of its kinetic energy on Ba and 25% on In, and moves the atoms mostly along c.", "The remaining notes are on the crystal's structure and ground state.", "Learned potentials relaxed some other structures of this formula and put them higher, and DFT didn't calculate them, so one may still be lower."]}, "run_times": {"this_property": ["r²SCAN single point (18 atoms, 72 k-points): 33 s on 4 vCPUs (AMD EPYC).", "r²SCAN single point, 130 runs: from 8 s (18 atoms, 72 k-points) to 30 s (36 atoms, 36 k-points) on 16 vCPUs, summing to 44 min.", "r²SCAN DFPT permittivity and Born charges with their ground state (18 atoms, 72 k-points, further k-points of its own for the field's response): 63 s on 16 vCPUs (AMD EPYC).", "phonopy, phonon spectrum and thermal properties from given force constants (18 atoms): 7 s on 4 vCPUs (AMD EPYC).", "phonopy, phonon density of states from given force constants (18 atoms): 4 s on 4 vCPUs (AMD EPYC).", "phonopy, phonon dispersion from given force constants (18 atoms): 1 s on 4 vCPUs (AMD EPYC).", "Together these used 12 vCPU-hours."]}}